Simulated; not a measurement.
{"formula": "Sr5Mg4Zn", "space_group": "P4/mmm", "property": "relaxed structure and formation energy", "method": {"name": "r²SCAN", "program": "dft", "known_error": "On alloys and other crystals with few anions or none in our tests, it missed measured formation enthalpies by 0.05 eV per atom and volumes by 1.5% on average. Its competing phases and elements may have used any of our builds. Put on one zero, their energies agreed within 0.13 meV per atom in nine of ten, but about one magnetic run in fifty ended in another state."}, "notes": ["A learned potential took the relaxation's first steps, and DFT finished it. No distortion of lower symmetry was looked for, except any that an order of spins or orbitals brings, so the crystal may be unstable against one.", "The hull is built from a list of measured and predicted phases of these elements, in the same method. Most of those were relaxed by a learned potential and then loosely by DFT, which in a few left the potential's cell as it was.", "The states at the Fermi level are averaged over about 0.1 eV.", "A label such as Sr1 counts that element's sites, in the structure's order.", "The formation energy is relative to fcc Sr (ferromagnetic in r²SCAN, unlike the real metal; the moments lower that metal by about 8 meV per Sr atom), hcp Mg and hcp Zn.", "Our list of phases has no other structure of this formula, so none was compared."], "values": {"formation_energy_eV_per_atom": -0.064, "energy_above_hull_meV_per_atom": 42, "cohesive_energy_eV_per_atom": 1.79, "band_gap_eV": 0.0, "states_at_fermi_level_per_eV_per_atom": 0.82, "unenhanced_sommerfeld_coefficient_mJ_per_K2_per_mol_of_atoms": 1.93, "density_g_per_cm3": 2.83, "volume_Å3_per_atom": 35.28, "magnetic_order": "none", "dimensions_of_bonding": 3, "is_polar": false, "nearest_neighbours_Å": {"Sr–Zn": 3.43, "Sr–Mg": 3.61}, "neighbours": {"Sr1": "8 Mg at 3.62 Å and 4 Sr at 4.07 Å", "Sr2": "8 Mg at 3.61 Å and 4 Sr at 4.07 Å", "Sr3": "4 Zn at 3.43 Å, 4 Mg at 3.64 Å and 5 Sr (1 at 3.73 and 4 at 4.07 Å)", "Mg1": "8 Sr (4 at 3.61 and 4 at 3.62 Å)", "Mg2": "8 Sr (4 at 3.61 and 4 at 3.64 Å)", "Zn": "8 Sr at 3.43 Å [cube]"}, "lowest_mixture_of_other_formulas": [{"formula": "SrMg2", "space_group": "P6_3/mmc", "share_of_atoms": 0.6, "formation_energy_eV_per_atom": -0.111, "structure_is_from": "the Materials Project"}, {"formula": "SrZn", "space_group": "Pnma", "share_of_atoms": 0.2, "formation_energy_eV_per_atom": -0.201, "structure_is_from": "the Materials Project"}, {"formula": "Sr", "share_of_atoms": 0.2}], "energy_above_that_mixture_meV_per_atom": 42}, "structure": {"cell": {"a": 4.07, "c": 21.3}, "sites": [["Sr", "1a", 0, 0, 0], ["Sr", "2g", 0, 0, 0.2057], ["Sr", "2g", 0, 0, 0.4125], ["Mg", "2h", 0.5, 0.5, 0.1031], ["Mg", "2h", 0.5, 0.5, 0.3077], ["Zn", "1d", 0.5, 0.5, 0.5]], "relaxed_in": "r²SCAN", "before_relaxation": {"source": "a calculated one from the Alexandria database", "space_group": "P4/mmm", "cell": {"a": 4.088, "c": 20.999}, "sites": [["Sr", "1a", 0, 0, 0], ["Sr", "2g", 0, 0, 0.2049], ["Sr", "2g", 0, 0, 0.4106], ["Mg", "2h", 0.5, 0.5, 0.1024], ["Mg", "2h", 0.5, 0.5, 0.3065], ["Zn", "1d", 0.5, 0.5, 0.5]]}}, "notes_on_the_results": {"notes": ["The relaxed crystal is itself among the listed phases, one from Alexandria.", "No lower state came from starting with parallel or opposed spins."]}, "run_times": {"relaxation_and_ground_state": ["The learned potential PET-MAD, first guess at the structure, which DFT may not use (10 atoms): 15 s on 4 vCPUs (AMD EPYC).", "r²SCAN single point, 8 runs (10 atoms): from 7 s (100 k-points, light settings) to 41 s (98 k-points, spin-polarised, light settings) on 4 vCPUs (AMD EPYC), summing to 2.8 min.", "r²SCAN single point, 2 runs (20 atoms, spin-polarised, light settings): 8 s (49 k-points) and 14 s (50 k-points) on 16 vCPUs.", "r²SCAN relaxation, 2 runs (10 atoms): 9 s (128 k-points, 4 steps) and 12 s (288 k-points, 5 steps) on 16 vCPUs (AMD EPYC).", "r²SCAN single point with band energies (10 atoms, 128 k-points, bands at 77 k-points): 11 s on 16 vCPUs (AMD EPYC).", "Together these used 26 vCPU-minutes."]}}